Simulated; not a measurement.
{"formula": "BaTiO3", "space_group": "Pm-3m", "property": "elastic stiffness", "method": {"name": "r²SCAN, from the stresses under strains of about 1% with the atoms relaxed, at 0 K", "program": "dft", "known_error": "In our tests of r²SCAN on semiconductors and insulators without moments, the bulk modulus was typically 6% from the measured one (167 crystals), and the shear modulus 4%, mostly too high (57)."}, "notes": ["The constants are the independent ones, in Voigt's notation.", "The first three moduli are a polycrystal's, as Hill's means of Reuss's and Voigt's bounds, and they give the sound speeds and the Debye temperature. The hydrostatic bulk modulus is a single crystal's, in the limit of zero pressure. The minimum conductivity is Cahill's estimate of what vibrations alone would carry in the same solid fully disordered, at high temperature, and isn't the crystal's.", "An elastically stable crystal can still have unstable vibrations.", "The remaining notes are on the crystal's structure and ground state.", "A measured crystal that otherwise matches it is reported with a distortion to a lower symmetry, which the calculated one lacks.", "The crystal lies 9 meV per atom above another structure of this formula, a measured one (COD 9016624) in space group R3m.", "A real form can lie above another if it is made at high pressure or temperature. DFT can also misrank two forms, as r²SCAN puts rutile above anatase, and hcp Co above bcc.", "The gap in r²SCAN is typically 20 to 30% too narrow, by our tests."], "values": {"bulk_modulus_GPa": 181, "shear_modulus_GPa": 119, "young_modulus_GPa": 293, "poisson_ratio": 0.23, "elastically_stable": true, "elastic_constants_GPa": {"C11": 316, "C12": 114, "C44": 133}, "density_g_per_cm3": 6.08, "hydrostatic_bulk_modulus_GPa": 181, "bulk_modulus_bounds_GPa": [181, 181], "shear_modulus_bounds_GPa": [118, 120], "universal_anisotropy_index": 0.09, "bulk_over_shear_modulus": 1.52, "young_moduli_along_x_y_z_GPa": [255, 255, 255], "linear_compressibilities_along_x_y_z_per_TPa": [1.84, 1.84, 1.84], "longitudinal_sound_speed_km_per_s": 7.48, "transverse_sound_speed_km_per_s": 4.42, "mean_sound_speed_km_per_s": 4.9, "debye_temperature_K": 625, "minimum_lattice_thermal_conductivity_W_per_m_K": 1.7}, "measured": ["The measured isotropic Poisson's ratio is 0.31, on a polycrystal, for the crystal whose published structure has space group P4mm (quoted by Ogawa, Ferroelectric Materials – Synthesis and Characterization, 2015).", "Measured: C11 214 GPa (cubic).", "Measured: C12 140 GPa (cubic).", "Measured: C44 119 GPa (cubic).", "Measured: C44 108 GPa (cubic, single crystal, paraelectric phase).", "Measured on BaTiO3 (P4mm): Poisson's ratio 0.34 (ceramic, 298 K, about 99% dense, ultrasonic).", "Measured on BaTiO3 (tetragonal, P4mm): Poisson's ratio 0.332 (polycrystal, 293 K, isotropic average from single-crystal data).", "Measured on BaTiO3 (P4mm): Poisson's ratio 0.3 (ceramic, poled, 5.55 g/cm3).", "Measured: Young's modulus 120 GPa (cubic, ceramic, above Tc).", "Measured: bulk modulus 200 GPa (cubic perovskite).", "Measured: density 6.02 g/cm³ (cubic).", "Measured: density 6.017 g/cm³ (cubic, above 393 K).", "Measured on BaTiO3 (P4mm): longitudinal speed of sound 5.47 km/s (thickness mode of piezoelectric plate).", "Measured on BaTiO3 (P4mm): longitudinal speed of sound 5.65 km/s (293 K, sample density 5.5 g/cm3).", "Measured on BaTiO3 (tetragonal, P4mm): shear modulus 67 GPa (293 K, polycrystal average from single-crystal data).", "Measured on BaTiO3 (P4mm): transverse speed of sound 3.03 km/s (293 K, sample density 5.5 g/cm3).", "Measured on BaTiO3 (P4mm): transverse speed of sound 3.03 km/s (density 5.5 g/cm3)."], "structure": {"cell": {"a": 3.994}, "sites": [["Ba", "1a", 0, 0, 0], ["Ti", "1b", 0.5, 0.5, 0.5], ["O", "3c", 0, 0.5, 0.5]], "relaxed_in": "r²SCAN", "starting_structure": "a guess, made by putting other elements into a known structure and scaling its cell"}, "ground_state": {"method": "r²SCAN", "program": "dft", "energy_above_hull_meV_per_atom": 9, "magnetic_order": "none"}, "notes_on_the_results": {"notes": ["The remaining notes are on the crystal's structure and ground state.", "The crystal's relaxation began in space group Pnma with 20 atoms in the primitive cell, and ended within 0.03 Å of the higher symmetry of space group Pm-3m."]}, "run_times": {"this_property": ["r²SCAN relaxation in a fixed cell for the elastic constants, 2 runs (5 atoms, 250 k-points, 1 step): 10 to 11 s each on 4 vCPUs (Intel Xeon)."]}}